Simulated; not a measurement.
{"formula": "Pd6CuAs", "space_group": "I4/mmm", "property": "relaxed structure and formation energy", "method": {"name": "r²SCAN", "program": "dft", "known_error": "On alloys and other crystals with few anions or none in our tests, it missed measured formation enthalpies by 0.05 eV per atom and volumes by 1.5% on average. Its competing phases and elements may have used any of our builds. Put on one zero, their energies agreed within 0.13 meV per atom in nine of ten, but about one magnetic run in fifty ended in another state."}, "notes": ["A learned potential took the relaxation's first steps, and DFT finished it. No distortion of lower symmetry was looked for, except any that an order of spins or orbitals brings, so the crystal may be unstable against one.", "The hull is built from a list of measured and predicted phases of these elements, in the same method. Most of those were relaxed by a learned potential and then loosely by DFT, which in a few left the potential's cell as it was.", "In our tests the cohesive energies of 22 transition metals missed by 0.4 eV per atom on average, and a compound carries its elements' errors in proportion.", "The states at the Fermi level are averaged over about 0.1 eV.", "A label such as Pd1 counts that element's sites, in the structure's order.", "The formation energy is relative to fcc Pd (ferromagnetic in r²SCAN, unlike the real metal; the moments lower that metal by about 10 meV per Pd atom), fcc Cu and black As (not its usual form).", "Our list of phases has no other structure of this formula, so none was compared."], "values": {"formation_energy_eV_per_atom": -0.179, "energy_above_hull_meV_per_atom": 57, "cohesive_energy_eV_per_atom": 4.1, "band_gap_eV": 0.0, "states_at_fermi_level_per_eV_per_atom": 0.51, "unenhanced_sommerfeld_coefficient_mJ_per_K2_per_mol_of_atoms": 1.19, "density_g_per_cm3": 11.13, "volume_Å3_per_atom": 14.5, "magnetic_order": "none", "dimensions_of_bonding": 3, "is_polar": false, "nearest_neighbours_Å": {"Pd–As": 2.57, "Pd–Cu": 2.57, "Pd–Pd": 2.78}, "neighbours": {"Pd1": "12 Pd (4 at 2.78, 4 at 2.80 and 4 at 2.90 Å) [cuboctahedron]", "Pd2": "2 Cu at 2.57 Å, 2 As at 2.57 Å and 8 Pd (2 at 2.78, 2 at 2.80 and 4 at 2.90 Å)", "Cu": "8 Pd at 2.57 Å and 4 As at 2.90 Å", "As": "8 Pd at 2.57 Å and 4 Cu at 2.90 Å"}, "lowest_mixture_of_other_formulas": [{"formula": "Pd5As", "space_group": "C2/m", "share_of_atoms": 0.75, "formation_energy_eV_per_atom": -0.273, "structure_is_from": "the Materials Project"}, {"formula": "PdCu", "space_group": "Pm-3m", "share_of_atoms": 0.25, "formation_energy_eV_per_atom": -0.124, "structure_is_from": "the Materials Project"}], "energy_above_that_mixture_meV_per_atom": 57}, "structure": {"cell": {"a": 4.098, "c": 13.81}, "sites": [["Pd", "4e", 0, 0, 0.2513], ["Pd", "8g", 0, 0.5, 0.1128], ["Cu", "2a", 0, 0, 0], ["As", "2b", 0, 0, 0.5]], "relaxed_in": "r²SCAN", "before_relaxation": {"source": "a calculated one from the Alexandria database", "space_group": "I4/mmm", "cell": {"a": 4.133, "c": 14.045}, "sites": [["Pd", "4e", 0, 0, 0.2511], ["Pd", "8g", 0, 0.5, 0.1131], ["Cu", "2a", 0, 0, 0], ["As", "2b", 0, 0, 0.5]]}}, "notes_on_the_results": {"notes": ["Through its 4 As, Cu shares edges with 4 Cu, and corners with 4 Cu (Cu–As–Cu 180°). That count leaves out Pd.", "No lower state came from starting with parallel or opposed spins."]}, "run_times": {"relaxation_and_ground_state": ["The learned potential PET-MAD, first guess at the structure, which DFT may not use (8 atoms): 15 s on 4 vCPUs (AMD EPYC).", "r²SCAN single point, 9 runs: from 8 s (8 atoms, 288 k-points, light settings) to 28 s (16 atoms, 144 k-points, spin-polarised, light settings) on 4 vCPUs (AMD EPYC), summing to 2.4 min.", "r²SCAN single point, 2 runs (16 atoms, 144 k-points, spin-polarised, light settings): 12 to 16 s each on 16 vCPUs (AMD EPYC).", "r²SCAN relaxation (8 atoms, 400 k-points, 7 steps): 24 s on 4 vCPUs (AMD EPYC).", "r²SCAN single point with band energies (8 atoms, 400 k-points, bands at 172 k-points): 27 s on 4 vCPUs (AMD EPYC).", "Together these used 22 vCPU-minutes."]}}